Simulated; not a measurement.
{"formula": "Mg6AgIn", "space_group": "P-6m2", "property": "optical response and colour of a metal", "method": {"name": "r²SCAN", "program": "dft", "known_error": "In our tests on 21 metals, its reflectance near 633 nm missed the measured one by 4 percentage points in the median, but by 19 to 28 in copper, TiN and AuAl₂, and in an earlier test by 38 in VN."}, "notes": ["The spectrum is that of independent particles, without local fields or spin–orbit coupling. The free electrons' damping isn't calculated, but taken as 0.1 eV. The transitions between bands are smeared by 0.1 eV, and their lifetimes, which would smooth peaks and dips, are left out.", "A reflectance is a flat surface's at normal incidence, and the colour is that of its mirror reflection in daylight. They and ε are means over polarisations. The film is free-standing and has that mean ε, and the sunlight is AM1.5G. The sphere is far smaller than the wavelength, and a value for a range is a mean over photon energy.", "The lowest plasmon is taken as the first energy at which ε₁ rises through zero with an ε₂ under 2, or under 5 if that zero is sharp. The strongest peak of energy loss can lie far higher. Over 8 eV ε₁ often grazes zero, so the plasmon can be many eV wide, and another zero could have counted. Its energy hasn't been tested against measurement."], "structure": {"cell": {"a": 6.265, "c": 4.927}, "sites": [["Mg", "3j", 0.5005, 0.4995, 0], ["Mg", "3k", 0.8387, 0.1613, 0.5], ["Ag", "1a", 0, 0, 0], ["In", "1d", "1/3", "2/3", 0.5]], "relaxed_in": "r²SCAN", "starting_structure": "a calculated one from the Open Quantum Materials Database"}, "values": {"unscreened_plasma_energy_of_free_electrons_eV": 5.57, "least_unscreened_plasma_energy_over_polarisations_eV": 5.51, "polarisation_of_plasmon_and_onset": "none, as they are those of the mean ε", "lowest_plasmon_eV": 11.08, "interband_onset_eV": null, "reflectance_percent": {"450 nm": 83, "550 nm": 83, "633 nm": 82, "650 nm": 81}, "permittivity_at_633_nm": {"ε1": -31, "ε2": 23}, "interband_ε2": {"0.5 eV": 102, "0.75 eV": 113, "1 eV": 74, "1.25 eV": 54, "1.5 eV": 37, "2 eV": 21, "3 eV": 5.7, "5 eV": 0.99}, "plasmonic_quality_−ε1/ε2_at_633_nm": 1.3, "colour_CIELAB": {"L*": 93, "a*": 0, "b*": 0, "C*": 0}, "sunlight_absorbed_by_an_opaque_piece_percent": 18, "daylight_through_a_10_nm_film_percent": 17, "width_of_hyperbolic_range_eV": 0.0, "absorption_of_a_small_sphere_in_water_um2_per_um3": {"400 to 700 nm": 7.0, "700 to 1350 nm": 2.0}, "mean_interband_ε2_from_800_to_2500_nm": 75}, "ground_state": {"method": "r²SCAN", "program": "dft", "energy_above_hull_meV_per_atom": 19, "magnetic_order": "none"}, "notes_on_the_results": {"notes": ["The free electrons' plasma energy is 5.57 eV (5.6 across c and 5.5 along c). With the transitions between bands, the lowest plasmon lies at 11.08 eV, where the mean ε₁ rises through zero and ε₂, with the free electrons' part, is 0.30.", "The mean ε₂ of the transitions between bands is already over 1 at 0.3 eV, the lowest energy that is looked at, so no onset is given. A clear window, in which it stays under 1 just above the plasmon, is looked for only where the plasmon lies under 5 eV.", "The absorption of a small sphere of it in water has no strong, clear peak between 0.5 and 5 eV, but rises to 334 μm² per μm³ by 5 eV. The sphere's plasmon needs ε₁ near −3.5 and a small ε₂."]}, "run_times": {"this_property": ["r²SCAN single point with independent-particle optics (8 atoms, 441 k-points, 49 empty bands, k·p interpolation between the k-points): 13 min on 4 vCPUs (AMD EPYC)."]}}